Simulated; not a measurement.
{"material": "amorphous Al₄₆Ta₃₈Hf₁₆ oxide", "nominal_atomic_percent": {"Al": 15.54, "Hf": 5.41, "O": 66.22, "Ta": 12.84}, "how_its_cells_were_made": "The learned potential PET-MAD-S 1.6 cooled 6 melts of about 99 atoms (starting temperature 4000 to 4500 K) at 87 to 98 K/ps, with its pressure corrected to DFT's, to 45% of their starting temperature, and then to 300 K in a few ps. VASP, in r²SCAN+rVV10 without spin, then relaxed each glass's atoms and volume at 0 K. Springs kept the hot anions from pairing. So fast a quench leaves more disorder than a real glass has, and the composition may really crystallise or unmix.", "cell": "Number 5 of 6. One cell's values scatter about the glass's.", "atoms_in_the_cell": {"Al": 16, "Hf": 6, "O": 66, "Ta": 12}, "structure": {"method": "A learned potential's quench, last relaxed in r²SCAN+rVV10 by our DFT code.", "cubic_cell_side_angstrom": 10.801, "positions_angstrom": {"Al": [[7.42, 10.68, 10.26], [1.18, 0.19, 6.78], [0.96, 8.04, 5.35], [10.05, 2.4, 5.36], [8.54, 0.39, 2.75], [7.06, 1.68, 6.11], [9.14, 6.93, 5.88], [6.46, 2.32, 2.92], [4.27, 4.07, 3.74], [6.92, 9.7, 7.63], [10.1, 5.9, 1.3], [9.86, 5.43, 8.78], [6.49, 5.52, 10.69], [9.65, 9.17, 0.91], [6.43, 8.27, 0.73], [9.33, 3.36, 2.97]], "Hf": [[3.77, 9.32, 6.51], [6.12, 6.86, 7.98], [4.1, 2.38, 6.93], [7.56, 4.26, 7.28], [1.68, 9.22, 9.8], [0.73, 0.0, 3.72]], "O": [[4.33, 2.08, 9.46], [9.1, 5.08, 2.44], [0.19, 8.87, 3.85], [0.8, 5.08, 8.44], [10.06, 2.75, 1.37], [8.33, 1.39, 10.23], [1.44, 0.37, 0.01], [7.14, 10.72, 6.22], [6.9, 5.21, 8.96], [1.68, 8.09, 0.75], [7.44, 3.98, 0.39], [6.12, 2.67, 7.21], [6.13, 0.22, 8.76], [2.39, 7.68, 6.47], [6.18, 7.27, 10.09], [10.68, 6.53, 4.93], [4.19, 6.3, 8.04], [5.51, 5.3, 3.61], [9.02, 3.75, 8.73], [6.37, 1.58, 4.52], [7.95, 9.3, 0.63], [2.12, 1.56, 7.43], [8.0, 6.72, 4.49], [1.9, 9.92, 5.53], [10.61, 3.75, 4.22], [10.27, 8.3, 6.48], [7.57, 9.95, 3.59], [2.96, 3.91, 7.95], [2.34, 9.67, 2.7], [6.45, 5.62, 6.47], [1.96, 5.2, 5.95], [4.91, 2.99, 2.34], [7.38, 1.32, 1.87], [2.1, 7.11, 3.97], [0.8, 5.84, 2.24], [0.52, 10.0, 8.06], [4.13, 0.94, 0.77], [4.92, 4.62, 0.08], [0.13, 0.84, 5.51], [8.46, 2.69, 6.09], [5.39, 8.78, 7.67], [9.9, 5.07, 10.6], [10.02, 7.64, 1.65], [7.87, 8.1, 7.24], [4.42, 0.43, 6.16], [5.1, 8.45, 1.96], [5.82, 10.06, 0.12], [7.0, 6.53, 1.47], [8.26, 9.94, 8.81], [7.55, 3.65, 3.4], [1.78, 7.45, 8.9], [9.41, 1.63, 3.73], [5.04, 8.86, 5.02], [4.87, 0.18, 3.12], [10.05, 10.5, 2.05], [1.44, 1.51, 2.62], [3.5, 9.5, 10.73], [3.2, 10.16, 8.43], [2.41, 3.23, 0.56], [2.64, 4.41, 3.35], [9.14, 5.58, 7.04], [4.15, 3.21, 5.25], [9.61, 7.14, 9.08], [0.31, 2.57, 9.81], [10.44, 9.27, 10.17], [0.08, 3.06, 6.8]], "Ta": [[1.21, 5.19, 4.25], [4.01, 9.92, 1.8], [4.48, 0.12, 9.7], [8.92, 3.12, 10.51], [9.69, 8.78, 8.31], [1.12, 7.78, 2.46], [2.42, 6.12, 7.68], [1.03, 1.92, 0.84], [7.29, 5.66, 3.18], [1.18, 3.15, 8.19], [4.24, 2.96, 0.44], [6.02, 10.37, 4.51]]}}, "density": {"method": "The volume that VASP's r²SCAN+rVV10 gave after the learned potential's quench.", "known_error": "It was 4% from the measured density (root mean square) in 45 oxide glasses and dense films.", "g_per_cm3": 6.23}, "thermal_conductivity": {"method": "Calculated by the harmonic theory of Allen and Feldman, in r²SCAN+rVV10 without spin, by our plane-wave PAW DFT code. That relaxed the cell's atoms again at its volume, to 0.003 eV/Å, and found its force constants by perturbation theory, at 500 eV and Γ. They were interpolated to 4×4×4 wavevectors, with the long-ranged forces of the Born charges. A mode's diffusivity sums its couplings to the others by the heat flux, and we gave that sum's delta function a Gaussian's standard deviation of 1.3 meV, which is four spacings of the lower half of the modes. The modes have Bose–Einstein statistics, and the structure is frozen at every temperature. Anharmonicity, the long free paths of sound waves, any electrons' heat and a film's interfaces are left out.", "known_error": "It usually reads low, and it failed its check on films. For about 55 bulk oxide glasses at room temperature, it gave a median 0.8 of the measured value, and 0.65 to 1.1 for eight in ten. About a quarter of those were measured as diffusivities, which we multiplied by our own heat capacities. For 19 oxide and nitride films the median was 0.8 too, but that range was 0.5 to 1.6, and it predicted the changes between one laboratory's films no better than assuming none. In–Zn and In–Ga–Zn oxides read 0.45 to 0.75, and no oxide of Hf or Zr could be checked. Other temperatures are nearly unchecked, and the cold values can be much lower still, as Si₃N₄'s was at 100 K.", "at_300_k_w_per_m_k": 0.758, "along_x_y_and_z_at_300_k_w_per_m_k": [0.754, 0.774, 0.745], "by_temperature_w_per_m_k": {"100 K": 0.342, "150 K": 0.488, "200 K": 0.603, "250 K": 0.691, "300 K": 0.758, "400 K": 0.846, "500 K": 0.899, "600 K": 0.931}}, "dielectric_response": {"method": "Perturbation theory in r²SCAN+rVV10 by our DFT code, on a shifted 2×2×2 mesh, with the ions' part from the harmonic modes at Γ. One soft mode can dominate that part in a cell.", "known_error": "These weren't themselves checked against measurements. In 356 oxide cells both constants were a median 2% above those of a method in VASP, whose static constant erred by about 25% against measured oxides. That one was 1.6 to 1.8 times too high for five of nine films with much La or Zr, and only 0.4 to 0.6 of the four highest measured constants, those of Nb₂O₅, SrTa₂O₆, LaLuO₃ and a bismuth borate.", "electronic_dielectric_constant": 3.56, "static_dielectric_constant": 12.3, "mean_born_charges_e": {"Al": 3.05, "Hf": 4.92, "O": -2.13, "Ta": 5.19}}, "run_times": ["r²SCAN+rVV10 relaxation, perturbation theory with a field and Allen–Feldman sums in our DFT code (100 atoms): 695 s on 16 vCPUs (AMD EPYC)."]}